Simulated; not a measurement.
{"formula": "K2Ga2Sb2O7", "space_group": "P-3m1", "property": "relaxed structure and formation energy", "method": {"name": "r²SCAN", "program": "dft", "known_error": "On oxides and halides in our tests, it missed measured formation enthalpies by 0.07 eV per atom and volumes by 1% on average. Its competing phases and elements may have used any of our builds. Put on one zero, their energies agreed within 0.13 meV per atom in nine of ten, but about one magnetic run in fifty ended in another state."}, "notes": ["A learned potential took the relaxation's first steps, and DFT finished it. No distortion of lower symmetry was looked for, except any that an order of spins or orbitals brings, so the crystal may be unstable against one.", "The values with spin–orbit coupling rest on a further run, with no atom moved. All the others leave it out.", "The hull is built from a list of measured and predicted phases of these elements, in the same method. Most of those were relaxed by a learned potential and then loosely by DFT, which in a few left the potential's cell as it was.", "A label such as O1 counts that element's sites, in the structure's order.", "The formation energy is relative to bcc K, α-Ga, rhombohedral Sb and O₂ molecules.", "Our list of phases has no other structure of this formula, so none was compared.", "The gap in r²SCAN is typically 20 to 30% too narrow, by our tests."], "structure": {"cell": {"a": 5.744, "c": 8.241}, "sites": [["K", "2d", "1/3", "2/3", 0.4097], ["Ga", "2c", 0, 0, 0.2169], ["Sb", "2d", "1/3", "2/3", 0.8365], ["O", "1a", 0, 0, 0], ["O", "6i", 0.1725, 0.8275, 0.7011]], "relaxed_in": "r²SCAN", "before_relaxation": {"source": "a calculated one, made by putting other elements into a structure from the Materials Project or the Crystallography Open Database and relaxing it with the learned potential PET-OMat", "space_group": "P-3m1", "cell": {"a": 5.825, "c": 8.424}, "sites": [["K", "2d", "1/3", "2/3", 0.4122], ["Ga", "2c", 0, 0, 0.215], ["Sb", "2d", "1/3", "2/3", 0.8365], ["O", "1a", 0, 0, 0], ["O", "6i", 0.1723, 0.8277, 0.7021]]}}, "values": {"formation_energy_eV_per_atom": -1.852, "energy_above_hull_meV_per_atom": 0, "cohesive_energy_eV_per_atom": 4.34, "band_gap_eV": 3.71, "gap_is_direct": false, "least_direct_gap_eV": 3.88, "density_g_per_cm3": 4.04, "volume_Å3_per_atom": 18.11, "magnetic_order": "none", "formation_energy_with_spin_orbit_eV_per_atom": -1.847, "band_gap_with_spin_orbit_eV": 3.71, "least_direct_gap_with_spin_orbit_eV": 3.87, "dimensions_of_bonding": 3, "is_polar": false, "nearest_neighbours_Å": {"Ga–O": 1.79, "Sb–O": 1.95, "K–O": 2.89}, "neighbours": {"K": "9 O (3 at 2.89 and 6 at 3.01 Å)", "Ga": "4 O (1 at 1.79 and 3 at 1.84 Å) [GaO₄ tetrahedron]", "Sb": "3 O at 1.95 Å [SbO₃ trigonal pyramid]", "O1": "2 Ga at 1.79 Å (180° apart)", "O2": "1 Ga at 1.84 Å, 1 Sb at 1.95 Å (Ga–O–Sb 124°) and 3 K (1 at 2.89 and 2 at 3.01 Å)"}, "shortest_distances_of_other_pairs_Å": {"Ga–Sb": 3.35, "K–Sb": 3.52, "Ga–Ga": 3.58, "K–K": 3.64, "K–Ga": 3.68}, "lowest_mixture_of_other_formulas": [{"formula": "KSbO2", "space_group": "C2/c", "share_of_atoms": 0.531, "formation_energy_eV_per_atom": -1.654, "structure_is_from": "the Materials Project"}, {"formula": "KGa11O17", "space_group": "P6_3/mmc", "share_of_atoms": 0.406, "formation_energy_eV_per_atom": -2.089, "structure_is_by_analogy": true}, {"formula": "KSb3O5", "space_group": "P2_1/c", "share_of_atoms": 0.063, "formation_energy_eV_per_atom": -1.539, "structure_is_from": "the Materials Project"}], "energy_above_that_mixture_meV_per_atom": -29}, "notes_on_the_results": {"notes": ["Through its 4 O, Ga shares corners with 1 Ga (Ga–O–Ga 180°) and 3 Sb. Through its 3 O, Sb shares corners with 3 Ga. That count leaves out K.", "The relaxed crystal is itself among the listed phases, one from OQMD.", "No moments survive from a start with parallel spins.", "The band gap is indirect, from Γ to K. The least direct gap lies at K."]}, "run_times": {"relaxation_and_ground_state": ["r²SCAN single point, 3 runs (13 atoms): from 6 s (36 k-points) to 16 s (240 k-points) on 4 vCPUs, summing to 29 s.", "r²SCAN relaxation (13 atoms, 48 k-points, 5 steps): 8 s on 4 vCPUs (AMD EPYC 9R45).", "r²SCAN single point with band energies (13 atoms, 48 k-points, bands at 64 k-points): 3 s on one H100 GPU.", "r²SCAN single point with band energies, 2 runs (13 atoms, 48 k-points): 5 s (bands at 17 k-points) and 16 s (bands at 21 k-points) on 4 vCPUs.", "r²SCAN+SOC single point with band energies (13 atoms, 36 k-points, bands at 11 k-points): 20 s on 4 vCPUs (Intel Xeon Platinum 8375C).", "Together these used 5.2 vCPU-minutes and 3 s of an H100."]}}